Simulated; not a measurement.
{"formula": "GaAl3Sb4", "space_group": "P-43m", "property": "dielectric response", "method": {"name": "r²SCAN perturbation theory for the field, and r²SCAN+rVV10 finite displacements for the vibrations, at 0 K", "program": "dft", "known_error": "In our tests against measurements, in r²SCAN, electronic permittivities of main-group and closed-shell compounds were typically 4% too high (65 crystals), and static ones under 20 were 4% off (85, mostly measured at room temperature)."}, "notes": ["In our tests on crystals that have gaps under 1.5 eV and no Pb or Bi, the electronic permittivity was up to 40% off.", "The indices and the reflectance, at normal incidence, hold well below the gap and above the vibrations, and the polarisability is by Clausius and Mossotti's relation.", "Tensors have x along a and y in the plane of a and b, and a Born tensor is that of the atom at its site's listed position, with a row for each direction of the field.", "The listed frequencies are harmonic, at Γ and transverse, with each degenerate set given once. Stability away from Γ wasn't calculated.", "The static permittivity is for a cell that keeps its shape, so it leaves out any part from a piezoelectric strain.", "The values leave out spin–orbit coupling.", "The remaining notes are on the crystal's structure and ground state.", "Without spin–orbit coupling, a narrow gap in r²SCAN+rVV10 of a compound of Sb, Te, Hg or Tl can be too wide as well as too narrow.", "With spin–orbit coupling a gap in r²SCAN+rVV10 is usually too narrow, so it needn't be nearer the real one than the gap without."], "caution": "Some of these results are doubtful; see the notes after them.", "structure": {"cell": {"a": 6.146}, "sites": [["Ga", "1a", 0, 0, 0], ["Al", "3c", 0, 0.5, 0.5], ["Sb", "4e", 0.2494, 0.2494, 0.2494]], "relaxed_in": "r²SCAN+rVV10", "starting_structure": "an ordered model of a disordered alloy, made by putting other elements into a structure from the Materials Project or the Crystallography Open Database and relaxing it with the learned potential PET-OMat"}, "values": {"static_permittivity": 12.5, "electronic_permittivity": 11.2, "ionic_permittivity": 1.28, "refractive_index": 3.35, "principal_refractive_indices": [3.346, 3.346, 3.346], "birefringence": 0.0, "reflectance_below_the_gap": 0.291, "electronic_polarisability_Å3_per_formula_unit": 42.8, "static_permittivity_tensor": [[12.5, 0, 0], [0, 12.5, 0], [0, 0, 12.5]], "electronic_permittivity_tensor": [[11.2, 0, 0], [0, 11.2, 0], [0, 0, 11.2]], "born_charges_e": [{"site": "Ga", "mean": 1.99}, {"site": "Al", "mean": 1.76, "tensor": [[1.68, 0, 0], [0, 1.81, 0], [0, 0, 1.81]]}, {"site": "Sb", "mean": -1.82, "tensor": [[-1.82, -0.02, -0.02], [-0.02, -1.82, -0.02], [-0.02, -0.02, -1.82]]}], "infrared_active_frequencies_cm-1": [62, 207, 313, 336], "permittivity_that_each_adds": [0.03, 0.31, 0.73, 0.21], "other_optical_frequencies_cm-1": [70, 154, 159, 295], "highest_polar_longitudinal_frequency_cm-1": 341}, "ground_state": {"method": "r²SCAN+rVV10", "program": "dft", "energy_above_hull_meV_per_atom": 2, "magnetic_order": "none"}, "notes_on_the_results": {"notes": ["The least direct gap is only 0.98 eV in r²SCAN, whose gaps are usually too narrow, so the electronic permittivity and the figures that follow from it may be too large. In our tests r²SCAN's ε∞ was 7% above measurement in GaAs, but 29% in Cu₂O, whose band edge has d states.", "Of the 1.28 that the ions add to the mean permittivity, 0.73 comes from the vibration at 313 cm⁻¹ (kinetic energy 82% Al and 17% Sb), 0.31 from that at 207 cm⁻¹ (67% Ga and 33% Sb) and 0.21 from that at 336 cm⁻¹ (96% Al). The polar vibrations' mean frequency, weighted by what each adds and taken over inverse squares, is 274 cm⁻¹. That leaves out those under 207 cm⁻¹, which together add only 0.03.", "The lowest optical vibration's kinetic energy is 70% Sb and 20% Ga, and the highest one's 96% Al."]}, "run_times": {"this_property": ["r²SCAN+rVV10 finite-difference Γ-point phonons with their ground state (8 atoms, 5×5×5 k-mesh): 16 s on 16 vCPUs (AMD EPYC).", "r²SCAN DFPT permittivity and Born charges with their ground state (8 atoms, 5×5×5 k-mesh, 7×7×7 k-mesh for the density and further k-points of its own for the field's response): 25 s on 16 vCPUs (AMD EPYC).", "Together these used 11 vCPU-minutes."]}}